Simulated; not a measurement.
{"formula": "RbMgScCl6", "space_group": "P-31c", "property": "effective masses", "method": {"name": "r²SCAN+rVV10 without spin–orbit coupling or phonons, as the bare bands' conductivity masses, averaged over each edge's carriers at 300 K", "program": "The DFT code and BoltzTraP2 26.3.1"}, "notes": ["A carrier's mass is the harmonic mean over directions.", "The distance to the next band is the least at one k-point, among the states within 0.1 eV of the edge.", "A density-of-states mass gives the effective density of states at 300 K, and can lie under the conductivity mass where a band isn't parabolic.", "Values are capped at 50 mₑ. A heavier mass is only rough, and the interpolation's noise can make it far too light.", "The remaining notes are on the crystal's structure and ground state.", "The gap of a halide in r²SCAN+rVV10 is typically 25 to 35% too narrow, by our tests."], "caution": "Some of these results are doubtful; see the notes after them.", "values": {"electron_mass_mₑ": 46, "electron_masses_by_direction_mₑ": {"in the ab plane": 38, "along c": "over 50"}, "electron_density_of_states_mass_mₑ": 16, "effective_density_of_conduction_states_at_300_K_per_cm3": 1.5e+21, "conduction_bottom_at": "Γ", "distance_to_the_next_conduction_band_eV": 0.0, "hole_mass_mₑ": 5.2, "hole_masses_by_direction_mₑ": {"in the ab plane": 3.6, "along c": 41}, "hole_density_of_states_mass_mₑ": 11, "effective_density_of_valence_states_at_300_K_per_cm3": 9.6e+20, "valence_top_at": "M", "distance_to_the_next_valence_band_eV": 0.0}, "structure": {"cell": {"a": 6.474, "c": 14.372}, "sites": [["Rb", "2b", 0, 0, 0], ["Mg", "2c", "1/3", "2/3", 0.25], ["Sc", "2d", "2/3", "1/3", 0.25], ["Cl", "12i", 0.0008, 0.3717, 0.6507]], "relaxed_in": "r²SCAN+rVV10", "starting_structure": "a calculated one from the Alexandria database"}, "ground_state": {"method": "r²SCAN+rVV10", "program": "dft", "energy_above_hull_meV_per_atom": 15, "magnetic_order": "none"}, "notes_on_the_results": {"notes": ["Electrons, whose edge lies at Γ: 38.1 mₑ in the ab plane and 80 along c, with a harmonic mean of 46.2. Their density-of-states mass, with all bands and valleys, is 15.6 mₑ. At the edge's own wavevector, the next band lies 0.02 eV higher. Among the states within 0.1 eV of the edge, that vertical distance falls to zero."], "on_the_method": {"known_error": "We have no test on bands as narrow as its electrons' and holes', whose masses depend strongly on the functional, and whose real carriers often hop as small polarons."}}, "run_times": {"this_property": ["r²SCAN+rVV10 single point with band energies, 5 runs (18 atoms, 32 k-points): from 7 s (bands at 20 k-points) to 28 s (bands at 320 k-points) on 16 vCPUs, summing to 94 s.", "BoltzTraP2, band interpolation and Boltzmann transport (18 atoms, 17 bands, 145 irreducible k-points): 6 s on 4 vCPUs (Intel Xeon).", "Together these used 25 vCPU-minutes."]}}